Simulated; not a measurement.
{"formula": "CsBa2Nb3O10", "space_group": "P4/mmm", "property": "Seebeck coefficient against doping and temperature", "of": {"carriers": "holes"}, "method": {"name": "Boltzmann equation at a constant relaxation time, on HSE06's bands with spin–orbit coupling, as our own script fitted them to its levels and r²SCAN's", "program": "The DFT code and BoltzTraP2 26.3.1", "known_error": "In our only tests with gaps over 1 eV in r²SCAN, on three oxides and TiCoSb, whose gaps reach 2.2 eV, it fell short of all 14 measured coefficients, typically by a third. Our checks add no k-points between the lines that a note describes, so a value can occasionally be off by several times what they show, above all where many bands cross near an edge, as in a supercell."}, "notes": ["Each mass is that of one parabolic band with as many holes and the same conductivity or Seebeck coefficient.", "While one sign of carrier conducts, the coefficient depends on how the relaxation time changes with energy, and not on its length. The second set of values has scattering in proportion to the density of states, which in doped crystals missed measurements by more, nearly always falling short, and sometimes had the wrong sign.", "Doping only moves the Fermi level in the static crystal's bands, which is crude at 10²¹ per cm³. Phonon drag and polarons are left out, and whether the crystal can be so doped or so heated isn't calculated.", "The remaining notes are on the crystal's structure and ground state.", "The gap in r²SCAN is typically 20 to 30% too narrow, by our tests."], "caution": "Some of these results are doubtful; see the notes after them.", "structure": {"cell": {"a": 3.977, "c": 15.78}, "sites": [["Cs", "1a", 0, 0, 0], ["Ba", "2g", 0, 0, 0.3566], ["Nb", "1d", 0.5, 0.5, 0.5], ["Nb", "2h", 0.5, 0.5, 0.2101], ["O", "2e", 0, 0.5, 0.5], ["O", "2h", 0.5, 0.5, 0.0991], ["O", "2h", 0.5, 0.5, 0.3755], ["O", "4i", 0, 0.5, 0.2349]], "relaxed_in": "r²SCAN", "starting_structure": "a measured one from the Crystallography Open Database"}, "values": {"net_doping_per_cm3": [1e+18, 1e+19, 1e+20, 1e+21], "seebeck_coefficient_microvolt_per_K": {"300 K": [610, 411, 213, 65], "600 K": [691, 493, 297, 133], "900 K": [754, 556, 359, 181]}, "seebeck_coefficient_with_scattering_by_density_of_states_microvolt_per_K": {"300 K": [601, 402, 202, -8], "600 K": [644, 446, 246, 57], "900 K": [688, 490, 292, 108]}, "seebeck_coefficient_by_axis_microvolt_per_K": {"a": {"300 K": [610, 411, 213, 65], "600 K": [691, 493, 297, 133], "900 K": [754, 556, 359, 181]}, "c": {"300 K": [null, null, null, null], "600 K": [null, null, null, null], "900 K": [null, null, null, null]}}, "conductivity_over_relaxation_time_1e18_per_ohm_m_s": {"300 K": [0.016, 0.16, 1.6, 13], "600 K": [0.014, 0.14, 1.4, 12], "900 K": [0.012, 0.12, 1.2, 11]}, "conductivity_over_relaxation_time_by_axis_1e18_per_ohm_m_s": {"a": {"300 K": [0.024, 0.24, 2.4, 19], "600 K": [0.021, 0.21, 2.1, 18], "900 K": [0.018, 0.18, 1.8, 16]}, "c": {"300 K": [null, null, null, null], "600 K": [null, null, null, null], "900 K": [null, null, null, null]}}, "fermi_level_below_the_valence_band_top_eV": {"300 K": [-0.13, -0.07, 0.0, 0.13], "600 K": [-0.3, -0.19, -0.06, 0.1], "900 K": [-0.51, -0.33, -0.15, 0.07]}, "conductivity_mass_in_electron_masses": {"300 K": [1.7, 1.7, 1.7, 2.2], "600 K": [2.0, 2.0, 2.0, 2.4], "900 K": [2.3, 2.3, 2.3, 2.6]}, "seebeck_mass_in_electron_masses": {"300 K": [2.5, 2.5, 2.3, 2.2], "600 K": [2.3, 2.3, 2.3, 2.6], "900 K": [2.5, 2.5, 2.5, 2.7]}, "highest_power_factor_over_relaxation_time_1e10_W_per_m_K2_s": {"300 K": 7.8, "600 K": 21, "900 K": 36}, "doping_at_that_power_factor_per_cm3": {"300 K": 2e+20, "600 K": 1e+21, "900 K": 1e+21}, "seebeck_coefficient_at_that_power_factor_microvolt_per_K": {"300 K": 171, "600 K": 133, "900 K": 181}, "gap_of_these_bands_eV": 2.77}, "ground_state": {"method": "r²SCAN", "program": "dft", "energy_above_hull_meV_per_atom": 0, "magnetic_order": "none"}, "notes_on_the_results": {"notes": ["The bands are r²SCAN's, corrected by a fit to HSE06's own levels at 36 k-points. Near the edges the fit misses a point that is left out of it by about 5 meV, on average.", "The bands have a gap of 2.77 eV, against a gap of 1.89 eV in r²SCAN with spin–orbit coupling.", "The sums count the calculated bands' states within 1.2 eV of the band edges, with BoltzTraP2's limit on the Fermi function's argument (fd._FD_XMAX) set to 60. For the second set, our script finds the mean squared velocity at each energy in bins of 0.005 meV, on up to eight randomly shifted k-meshes.", "BoltzTraP2 interpolated the bands from 351 k-points that symmetry leaves distinct, and misses further points near the edges by about 1 meV. The crystal's lattice planes lie up to 15.8 Å apart, so each k-point near a band edge was put on a line of 16 across the zone, at right angles to those planes. As a check, the sums were repeated with lines of half as many, and with a Fourier series that is smoother from one line to the next, each time with other random shifts. That changes the given tables of Seebeck coefficients and conductivities by 5% or less, with a coefficient's size taken as at least 86 μV/K and at most 500. Any that it changes by over 5%, or doesn't give, is null, as is an axis's coefficient wherever its conductivity is. So is any mass or power factor that rests on one, or itself changes by over 10%, or whose best doping isn't settled. The values along an axis are null wherever it conducts under 2% as well as the best, since the fit's errors of a few meV can exceed the bands' own dispersion along it.", "The values without an axis are for grains of all orientations side by side. It can conduct under 5% as well along c as it does at best, so the coefficient there is of little use.", "The highest power factor is sought among the dopings of 10¹⁷ to 10²¹ per cm³ that give the coefficient the carriers' own sign, and leave the Fermi level within 0.5 eV of the gap. At 600 and 900 K it is still rising at one of those limits."]}, "run_times": {"this_property": ["r²SCAN+SOC single point with band energies, 4 runs (16 atoms, 32 k-points): from 8 s (bands at 6 k-points) to 24 s (bands at 73 k-points) on 16 vCPUs, summing to 68 s.", "Gaussian-process model of a hybrid's correction to the bands, 3 runs: 1 s each on 4 vCPUs (AMD EPYC), summing to 3 s.", "HSE06+SOC single point with band energies, 2 runs (16 atoms, 18 k-points, light settings): 52 s (bands at 12 k-points) and 1.8 min (bands at 18 k-points) on 16 vCPUs (AMD EPYC).", "r²SCAN+SOC single point with band energies, 3 runs (16 atoms, 32 k-points, bands at 86 k-points): 39 to 40 s each on 16 vCPUs (Intel Xeon), summing to 2.0 min.", "BoltzTraP2, band interpolation and Boltzmann transport, 3 runs (16 atoms, 15 bands): from 28 s (191 irreducible k-points) to 43 s (351 irreducible k-points) on 4 vCPUs, summing to 1.9 min.", "Together these used 1.7 vCPU-hours."]}}